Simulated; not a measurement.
{"formula": "LaBr2", "space_group": "P6_3/mmc", "property": "infrared spectrum", "method": {"name": "r²SCAN+rVV10, from the harmonic vibrations at Γ and the Born charges, with those charges from Berry phases, and with the electronic permittivity in HSE06", "program": "dft", "known_error": "In our tests of r²SCAN on 200 measured infrared and Raman lines of 41 crystals, half of the frequencies were within 1.6% and nine in ten within 7%, soft ones worst, but no intensity was compared with a measurement; none of those tests was on a magnet."}, "notes": ["In our tests HSE06's electronic permittivity was 5% below the measured one in MnO, and 7 to 25% below PBEsol+U's in four oxides.", "Only a few kinds of bond are examined in naming a mode's motion, so it may also stretch others.", "The lines are at their harmonic, transverse frequencies. Stability away from Γ wasn't calculated. Intensities are areas, averaged over directions and for a mole of the formula as it's written. A relative one has the largest as 100, and is null where symmetry forbids the line. Brackets give the direction of the field that is absorbed. Only the main shares of the kinetic energy are given.", "The remaining notes are on the crystal's structure and ground state.", "r²SCAN+rVV10 can choose the wrong magnetic order, or give one to a crystal that really has none."], "caution": "Some of these results are doubtful; see the notes after them.", "structure": {"cell": {"a": 4.094, "c": 13.86}, "sites": [["La", "2b", 0, 0, 0.25], ["Br", "4f", "1/3", "2/3", 0.1109]], "relaxed_in": "r²SCAN+rVV10", "starting_structure": "a measured one from the Crystallography Open Database"}, "values": {"infrared_active_lines": 2, "strongest_line_cm-1": 130, "its_intensity_km_per_mol": 178, "total_intensity_km_per_mol": 216, "highest_polar_longitudinal_frequency_cm-1": 196, "lines": [{"frequency_cm-1": 20, "symmetry": "E2g", "relative_intensity": null, "raman_active": true, "kinetic_energy": "Br 51%, La 49%"}, {"frequency_cm-1": 37, "symmetry": "B1g", "relative_intensity": null, "raman_active": false, "kinetic_energy": "Br 50%, La 50%"}, {"frequency_cm-1": 89, "symmetry": "E2u", "relative_intensity": null, "raman_active": false, "kinetic_energy": "Br 100%"}, {"frequency_cm-1": 93, "symmetry": "E1g", "relative_intensity": null, "raman_active": true, "kinetic_energy": "Br 100%"}, {"frequency_cm-1": 130, "symmetry": "E1u (⊥ c)", "relative_intensity": 100, "raman_active": false, "kinetic_energy": "La 53%, Br 47%", "motion": "stretches La–Br"}, {"frequency_cm-1": 131, "symmetry": "E2g", "relative_intensity": null, "raman_active": true, "kinetic_energy": "La 51%, Br 49%", "motion": "stretches La–Br"}, {"frequency_cm-1": 139, "symmetry": "B2u", "relative_intensity": null, "raman_active": false, "kinetic_energy": "Br 100%"}, {"frequency_cm-1": 147, "symmetry": "A1g", "relative_intensity": null, "raman_active": true, "kinetic_energy": "Br 100%"}, {"frequency_cm-1": 183, "symmetry": "A2u (∥ c)", "relative_intensity": 21, "raman_active": false, "kinetic_energy": "La 53%, Br 47%", "motion": "stretches La–Br"}, {"frequency_cm-1": 199, "symmetry": "B1g", "relative_intensity": null, "raman_active": false, "kinetic_energy": "La 50%, Br 50%", "motion": "stretches La–Br"}]}, "ground_state": {"method": "r²SCAN+rVV10", "program": "dft", "energy_above_hull_meV_per_atom": 19, "magnetic_order": "antiferromagnetic", "kind_of_order_is_decided_in_this_method": false}, "notes_on_the_results": {"notes": ["By symmetry, the optical modes are A1g + E1g + 2E2g, seen in Raman spectra alone; A2u + E1u, seen in infrared spectra alone; and 2B1g + B2u + E2u, seen in neither.", "The Born charges, as means over directions and each element's atoms, are 2.30 for La and −1.15 for Br. A line's dipole needn't follow from the mean Born charges, since their principal values run from 1.68 to 2.61 for La.", "The lowest vibration at Γ, at 20 cm⁻¹, is too near zero to tell whether the crystal would distort.", "The remaining notes are on the crystal's structure and ground state.", "The magnetic order is undecided, since the lowest states are too close to rank with confidence.", "The gap depends on the order: in r²SCAN+rVV10 and on the same k-points, another state, with a net moment of 1.0 μB per formula unit, has a gap that is 0.08 eV narrower.", "At its size, the gap in r²SCAN+rVV10 is typically 20 to 40% too narrow, by our tests, and can be under half the real one."]}, "run_times": {"this_property": ["r²SCAN+rVV10 finite-difference Γ-point phonons with their ground state (6 atoms, 192 k-points, spin-polarised): 64 s on 16 vCPUs (AMD EPYC).", "r²SCAN+rVV10 single point with Berry-phase polarisation, 2 runs (6 atoms, 243 k-points, spin-polarised): 20 to 23 s each on 4 vCPUs (Intel Xeon).", "r²SCAN+rVV10 single point with Berry-phase polarisation, 3 runs (6 atoms, 243 k-points, spin-polarised): 7 to 15 s each on 16 vCPUs (AMD EPYC), summing to 34 s.", "HSE06 single point (6 atoms, 54 k-points, spin-polarised): 24 s on 16 vCPUs (AMD EPYC).", "HSE06 DFPT permittivity and Born charges with their ground state (6 atoms, 54 k-points, further k-points of its own for the field's response, spin-polarised): 3.4 min on 32 vCPUs (Intel Xeon).", "Together these used 2.4 vCPU-hours."]}}